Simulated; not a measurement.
{"formula": "PbAl2GeO6", "space_group": "C2/c", "property": "effective masses", "method": {"name": "r²SCAN without spin–orbit coupling or phonons, as the bare bands' conductivity masses, averaged over each edge's carriers at 300 K", "program": "The DFT code and BoltzTraP2 26.3.1"}, "notes": ["A carrier's mass is the harmonic mean over directions.", "The distance to the next band is the least at one k-point, among the states within 0.1 eV of the edge.", "Spin–orbit coupling on its heavy atoms can change the masses markedly.", "Coordinates of k are in the reciprocal axes of the conventional cell.", "The remaining notes are on the crystal's structure and ground state.", "The gap in r²SCAN is typically 20 to 30% too narrow, by our tests.", "With spin–orbit coupling a gap in r²SCAN is usually too narrow, so it needn't be nearer the real one than the gap without."], "caution": "Some of these results are doubtful; see the notes after them.", "structure": {"cell": {"a": 9.571, "b": 11.131, "c": 5.62, "beta": 109.66}, "sites": [["Pb", "4e", 0, 0.1502, 0.25], ["Al", "8f", 0.2401, 0.0798, 0.8488], ["Ge", "4e", 0, 0.6984, 0.25], ["O", "8f", 0.0743, 0.3739, 0.0375], ["O", "8f", 0.1369, 0.208, 0.7041], ["O", "8f", 0.1849, 0.0243, 0.097]], "relaxed_in": "r²SCAN", "starting_structure": "a calculated one from the Alexandria database"}, "values": {"electron_mass_mₑ": 1.4, "electron_masses_by_direction_mₑ": {"at 11° from c": 0.77, "at 11° from the normal to the bc plane": 1.6, "along b": 3.6}, "electron_density_of_states_mass_mₑ": 3.3, "effective_density_of_conduction_states_at_300_K_per_cm3": 1.5e+20, "conduction_bottom_at": "zone-boundary point k = (0.5, 0.5, 0)", "distance_to_the_next_conduction_band_eV": 0.24, "hole_mass_mₑ": 6.2, "hole_masses_by_direction_mₑ": {"along b": 5.0, "at 14° from [101]": 5.6, "at 16° from [10−1]": 9.1}, "hole_density_of_states_mass_mₑ": 12, "effective_density_of_valence_states_at_300_K_per_cm3": 9.8e+20, "valence_top_at": "near k = (0.52, 0.11, 0.29)", "distance_to_the_next_valence_band_eV": 0.0}, "ground_state": {"method": "r²SCAN", "program": "dft", "energy_above_hull_meV_per_atom": 75, "magnetic_order": "none"}, "notes_on_the_results": {"on_the_method": {"known_error": "We have no test on bands as narrow as its holes', whose masses depend strongly on the functional, and whose real carriers often hop as small polarons."}}, "run_times": {"this_property": ["r²SCAN single point with band energies, 5 runs (20 atoms, 36 k-points): from 14 s (bands at 289 k-points) to 35 s (bands at 320 k-points) on 16 vCPUs (Intel Xeon), summing to 1.8 min.", "r²SCAN single point with band energies (20 atoms, 36 k-points, bands at 1 k-point): 14 s on 4 vCPUs (Intel Xeon).", "BoltzTraP2, band interpolation and Boltzmann transport (20 atoms, 6 bands, 579 irreducible k-points): 5 s on 4 vCPUs (AMD EPYC).", "Together these used 29 vCPU-minutes."]}}